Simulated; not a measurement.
{"formula": "CoSnAs", "space_group": "P2_1/c", "property": "band gap", "method": {"name": "HSE06, without phonons or spin–orbit coupling, but for the values that name the coupling", "program": "dft", "known_error": "In our tests HSE06 closed several narrow gaps, of up to 0.3 eV, and an optical one of 0.75 eV. A zero can also be false where the real crystal has a lower symmetry."}, "notes": ["The remaining notes are on the crystal's structure and ground state.", "r²SCAN puts the magnetic metals Cr, Fe and Co too low in energy beside many of their compounds, so one that has been made can seem unstable, most of all where that element is among its competing phases. r²SCAN puts grey tin, the reference for Sn, about 0.1 eV per atom too far below white tin, the metal (against the real difference in Mehl et al., arXiv:2010.07168). So a metal's formation energy can be about 0.1 eV too high for each Sn atom, as our fit to measured intermetallics also finds, with a wide scatter. That changes its energy above the hull only where elemental Sn is a competing phase."], "structure": {"cell": {"a": 6.232, "b": 6.046, "c": 6.27, "beta": 114.78}, "sites": [["Co", "4e", 0.1979, 0.022, 0.1983], ["Sn", "4e", 0.3578, 0.6408, 0.1224], ["As", "4e", 0.1462, 0.1409, 0.8378]], "relaxed_in": "r²SCAN", "starting_structure": "a calculated one from the Alexandria database"}, "values": {"band_gap_eV": 0.0, "band_gap_with_spin_orbit_eV": 0.0}, "ground_state": {"method": "r²SCAN", "program": "dft", "energy_above_hull_meV_per_atom": 66, "band_gap_eV": 0.0, "band_gap_with_spin_orbit_eV": 0.0, "magnetic_order": "none"}, "notes_on_the_results": {"notes": ["When HSE06 is made self-consistent with spin–orbit coupling, there is still no gap."]}, "run_times": {"this_property": ["HSE06 single point with band energies (12 atoms, 72 k-points, bands at 11 k-points): 8.5 min on 16 vCPUs (Intel Xeon).", "r²SCAN+SOC single point with band energies (12 atoms, 128 k-points, with a search for the band edges over many further k-points): 44 s on 16 vCPUs (AMD EPYC).", "HSE06+SOC single point with band energies (12 atoms, 72 k-points, bands at 2 k-points): 4.8 min on 32 vCPUs (AMD EPYC).", "Together these used 5.0 vCPU-hours."]}}